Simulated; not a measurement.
{"formula": "TbRhO3", "space_group": "Pnma", "property": "refractive index and optical absorption", "method": {"name": "r²SCAN by independent particles, moved to HSE06's gap, without excitons, local fields, phonons or spin–orbit coupling", "program": "our DFT code"}, "notes": ["If this gap lies between the filled and the empty d levels of Rh, excitations within that shell can absorb light far below it.", "The onsets share the error of HSE06's gap. In our tests on 13 compounds of Ru, Rh or Os without moments, to which it gave under 2.3 eV, HSE06's gap was always wider than the measured one, by 0.35 eV on average.", "The remaining notes are on the crystal's structure and ground state.", "Tb is calculated as trivalent, with its 4f electrons held in the core, so their moment and levels are left out. Its PAW file is pslibrary's, regenerated with an added f projector that was set by agreement with VASP.", "Tb's filled 4f level can really lie above the anions' bands, and narrow the gap greatly.", "In our tests on compounds of Rh, Ir, Pd, Pt or Au with oxygen or a halogen, the gap in r²SCAN was typically 30 to 50% narrower than HSE06's, which may itself be too wide."], "caution": "Some of these results are doubtful; see the notes after them.", "values": {"refractive_index_at_long_wavelengths": 2.59, "electronic_permittivity": 6.69, "refractive_index_at_589_nm": 2.8, "refractive_index_at_589_nm_by_polarisation": {"along a": 2.9, "along b": 2.7, "along c": 2.79}, "birefringence_at_long_wavelengths": 0.138, "birefringence_at_589_nm": 0.194, "abbe_number": null, "onset_of_direct_absorption_at_1_per_μm_eV": 2.81, "onset_above_band_gap_eV": 0.24, "onset_of_direct_absorption_at_10_per_μm_eV": 3.08, "direct_absorption_at_589_nm_per_μm": 0, "efficiency_of_an_ideal_solar_cell_0.5_μm_thick_by_direct_absorption_percent": 6.8}, "structure": {"cell": {"a": 5.774, "b": 7.596, "c": 5.228}, "sites": [["Tb", "4c", 0.0844, 0.25, 0.4696], ["Rh", "4a", 0, 0, 0], ["O", "4c", 0.4519, 0.25, 0.6298], ["O", "8d", 0.191, 0.5599, 0.6772]], "relaxed_in": "r²SCAN", "starting_structure": "a measured one from the Crystallography Open Database"}, "ground_state": {"method": "r²SCAN", "program": "our DFT code", "energy_above_hull_meV_per_atom": 0, "magnetic_order_without_4f_moments": "none"}, "notes_on_the_results": {"notes": ["The shift to HSE06's gap, of 1.42 eV, is probably set by d or f levels. It would then be false for the other transitions, and this spectrum far from the real one.", "Every transition is moved up by 1.42 eV, which makes the least direct gap 2.58 eV, as in HSE06. That is also its band gap.", "The transition across r²SCAN's least direct gap, at Γ, is forbidden or nearly so: its Kane energy 2|p|²/m is under 0.01 eV. No transition at that point up to 3.0 eV higher has a mean Kane energy of 1 eV.", "The polarisations' onsets lie close together: their spread, from where one reaches 1 per μm to where all do, is 0.07 eV.", "Up to 10 eV, the mean ε₂, smoothed, has peaks of 11 at 3.6 eV and 5.8 at 7.5 eV.", "The mean index rises by 0.2353 from 656 to 486 nm, for an Abbe number of 7.7, which doesn't count, since the crystal absorbs at or near those wavelengths.", "Sunlight (AM1.5G) offers 5.3 mA/cm² above the band gap of 2.58 eV, of which a film 500 nm thick on a mirror, with no reflection at its front, absorbs 3.3. With only the radiative loss of a perfect absorber with that gap, a film's efficiency would be 6.8%. That is as uncertain as the absorption near the edge.", "The shift exceeds the gap that it corrects, so the strength of the absorption near the edge is uncertain. The 4f electrons of Tb are held in the core, so every transition from or to them is missing, and the real crystal can absorb light below these onsets."], "on_the_method": {"known_error": "In our test on pyrite, in which so large a shift was set by d levels, this method put the edge of absorption over 1 eV too high."}}, "run_times": {"this_property": ["Our DFT code, HSE06 single point with band energies (20 atoms, 90 k-points, bands at 7 k-points): 7.0 min on 16 vCPUs (AMD EPYC).", "Our DFT code, r²SCAN single point with independent-particle optics, 2 runs (20 atoms, 72 k-points): 28 s (1 k-point for the optics, 66 empty bands) and 12 min (94 empty bands) on 4 vCPUs (AMD EPYC).", "Together these used 2.7 vCPU-hours."]}}